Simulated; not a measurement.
{"formula": "NiTeO4", "space_group": "P2_1/c", "property": "phonon spectrum", "method": {"name": "harmonic phonons by finite displacements in r²SCAN+U", "program": "The DFT code for the forces and phonopy 4.13 for the interpolation, with our own scripts for the force constants and sums", "known_error": "In our tests of r²SCAN on magnetic insulators, mostly with a U, the highest optical frequency at Γ, without any longitudinal shift, was typically 1% from the measured one and at worst 35% (17 crystals), and the entropy, which lacks the spins' part, up to 22% too low (4)."}, "notes": ["The force constants are from frozen waves at 8 distinct wavevectors, on a superlattice that is at least 9 Å across.", "The LO–TO splitting is from Born charges and ε∞ found by perturbation theory with PBEsol+U, on the crystal as relaxed in PBEsol+U, with a U of 6.2 eV on Ni, so the longitudinal modes and the highest frequency are less sure than the rest.", "The optical frequencies at Γ are without the shift of the longitudinal modes.", "On a superlattice under 10 Å across the displacements may be off by 5% or more, since it has few of the long waves on which they rest.", "The sums over the modes are given whether or not the crystal survives to each temperature, and leave out anharmonicity, thermal expansion and the spins' part.", "An instability between the calculated wavevectors could be missed, as could a weak one to a uniform strain.", "The Debye temperature is that of a Debye spectrum with the same mean frequency, and can lie far from the usual one, which rests on the sound waves.", "The dispersion's lines are in the reciprocal axes of the conventional cell, and run from Γ up to the wave that doubles the primitive cell. A point with * is interpolated, which is least sure for the lowest branches, and can make a real mode imaginary. At ζ = 0 the longitudinal modes have their shift for that direction. On a superlattice under 10 Å across, a low mode with * can be off by half or more, as one was in our test of HfVGe.", "Wavevectors q are in the reciprocal axes of the conventional cell.", "The values leave out spin–orbit coupling.", "The remaining notes are on the crystal's structure and ground state.", "In our tests on oxides of divalent Mn or Ni, the gap in r²SCAN with a U was mostly too narrow, by up to 1.8 eV.", "r²SCAN+U can choose the wrong magnetic order, or give one to a crystal that really has none."], "values": {"has_imaginary_modes": false, "highest_frequency_cm-1": 779, "optical_frequencies_at_gamma_cm-1": [115, 153, 160, 173, 181, 190, 255, 257, 261, 270, 278, 281, 289, 302, 333, 354, 390, 396, 418, 464, 495, 516, 517, 525, 564, 628, 635, 645, 664, 716, 743, 745, 767], "highest_longitudinal_frequency_at_gamma_cm-1": 778, "frequencies_at_zone_boundary_cm-1": {"q = (1/2, 0, 0)": [87, 95, 139, 150, 154, 183, 200, 203, 212, 230, 267, 267, 269, 272, 283, 284, 287, 288, 326, 384, 434, 436, 442, 490, 532, 534, 554, 559, 640, 645, 659, 665, 729, 747, 766, 779], "q = (1/2, 1/2, 1/2)": [102, 102, 131, 131, 166, 166, 181, 181, 230, 230, 238, 238, 275, 275, 297, 297, 316, 316, 373, 373, 417, 417, 494, 494, 512, 512, 530, 530, 658, 658, 667, 667, 747, 747, 760, 760], "q = (0, 0, 1/2)": [114, 114, 132, 132, 179, 179, 214, 214, 223, 223, 244, 244, 258, 258, 284, 284, 306, 306, 364, 364, 434, 434, 490, 490, 506, 506, 573, 573, 644, 644, 675, 675, 738, 738, 765, 765], "q = (0, 1/2, 0)": [120, 120, 147, 147, 160, 160, 189, 189, 203, 203, 249, 249, 281, 281, 283, 283, 319, 319, 372, 372, 426, 426, 481, 481, 518, 518, 528, 528, 637, 637, 669, 669, 753, 753, 766, 766], "q = (0, 1/2, 1/2)": [121, 121, 156, 156, 170, 170, 194, 194, 235, 235, 245, 245, 259, 259, 270, 270, 317, 317, 347, 347, 445, 445, 476, 476, 524, 524, 535, 535, 656, 656, 658, 658, 753, 753, 756, 756], "q = (1/2, 0, 1/2)": [122, 122, 154, 154, 181, 181, 184, 184, 198, 198, 249, 249, 274, 274, 305, 305, 318, 318, 369, 369, 422, 422, 488, 488, 510, 510, 555, 555, 632, 632, 675, 675, 753, 753, 766, 766], "q = (1/2, 1/2, 0)": [133, 133, 155, 155, 182, 182, 197, 197, 224, 224, 245, 245, 261, 261, 281, 281, 311, 311, 355, 355, 444, 444, 478, 478, 513, 513, 523, 523, 641, 641, 694, 694, 732, 732, 766, 766]}, "dispersion_cm-1": {"(ζ, 0, 0)": {"ζ = 0": [0, 0, 0, 115, 153, 161, 173, 183, 190, 255, 261, 261, 270, 281, 288, 289, 307, 343, 354, 390, 396, 418, 474, 495, 516, 517, 564, 565, 628, 635, 664, 670, 716, 745, 767, 778], "ζ = 1/4*": [57, 62, 114, 132, 156, 161, 172, 194, 205, 248, 252, 264, 276, 276, 286, 293, 298, 318, 339, 387, 409, 428, 462, 497, 518, 525, 562, 562, 634, 638, 664, 668, 723, 745, 767, 778], "ζ = 1/2": [87, 95, 139, 150, 154, 183, 200, 203, 212, 230, 267, 267, 269, 272, 283, 284, 287, 288, 326, 384, 434, 436, 442, 490, 532, 534, 554, 559, 640, 645, 659, 665, 729, 747, 766, 779]}, "(0, ζ, 0)": {"ζ = 0": [0, 0, 0, 115, 154, 160, 175, 181, 192, 257, 257, 261, 270, 278, 288, 302, 333, 345, 378, 390, 396, 418, 464, 495, 516, 525, 544, 564, 628, 635, 645, 716, 739, 743, 755, 767], "ζ = 1/4*": [66, 90, 99, 144, 159, 161, 166, 183, 190, 247, 248, 262, 274, 278, 285, 292, 324, 338, 372, 381, 409, 424, 470, 493, 517, 521, 530, 552, 628, 639, 654, 694, 747, 752, 758, 768], "ζ = 1/2": [120, 120, 147, 147, 160, 160, 189, 189, 203, 203, 249, 249, 281, 281, 283, 283, 319, 319, 372, 372, 426, 426, 481, 481, 518, 518, 528, 528, 637, 637, 669, 669, 753, 753, 766, 766]}, "(0, 0, ζ)": {"ζ = 0": [0, 0, 0, 115, 153, 168, 173, 181, 190, 255, 261, 261, 270, 281, 288, 289, 302, 354, 364, 390, 396, 418, 495, 508, 516, 517, 564, 579, 628, 635, 664, 689, 716, 745, 763, 767], "ζ = 1/4*": [63, 74, 120, 139, 146, 171, 182, 185, 206, 242, 254, 256, 266, 279, 286, 288, 315, 326, 352, 384, 413, 427, 498, 498, 507, 514, 568, 576, 635, 641, 668, 684, 725, 744, 764, 767], "ζ = 1/2": [114, 114, 132, 132, 179, 179, 214, 214, 223, 223, 244, 244, 258, 258, 284, 284, 306, 306, 364, 364, 434, 434, 490, 490, 506, 506, 573, 573, 644, 644, 675, 675, 738, 738, 765, 765]}}, "density_of_states": {"bin_width_cm-1": 40, "percent_of_modes": [0, 1, 3, 8, 11, 5, 12, 10, 3, 4, 5, 2, 8, 6, 1, 3, 7, 2, 6, 5]}, "mean_frequency_cm-1": 395, "mean_frequency_by_element_cm-1": {"Ni": 222, "Te": 256, "O": 473}, "debye_temperature_of_the_mean_frequency_K": 757, "widest_gap_cm-1": 23, "branch_groups": [{"branches": 20, "range_cm-1": [0, 390], "kinetic_energy_percent": {"O": 45, "Ni": 29, "Te": 26}}, {"branches": 8, "range_cm-1": [396, 604], "kinetic_energy_percent": {"O": 92}}, {"branches": 8, "range_cm-1": [627, 779], "kinetic_energy_percent": {"O": 95}}], "zero_point_energy_meV_per_atom": 73.4, "vibrational_free_energy_meV_per_atom": {"50 K": 73, "100 K": 72, "200 K": 65, "298 K": 51, "600 K": -26, "1000 K": -183}, "vibrational_entropy_J_per_K_mol_atoms": {"50 K": 0.6, "100 K": 3.3, "200 K": 10.4, "298 K": 16.8, "600 K": 31.4, "1000 K": 43.4}, "isochoric_heat_capacity_J_per_K_mol_atoms": {"50 K": 1.8, "100 K": 6.6, "200 K": 14.0, "298 K": 18.2, "600 K": 22.8, "1000 K": 24.1}, "isochoric_specific_heat_at_298_K_J_per_g_K": 0.437, "mean_on_site_force_constant_N_per_m": {"Ni": 199, "Te": 691, "O": 246}, "rms_displacement_along_one_axis_at_298_K_Å": {"Ni": 0.065, "Te": 0.05, "O": 0.074}, "rms_displacement_along_one_axis_at_0_K_Å": {"Ni": 0.039, "Te": 0.027, "O": 0.053}, "rms_displacement_by_axis_at_298_K_Å": {"Ni": {"a": 0.065, "b": 0.07, "c": 0.065}, "Te": {"a": 0.051, "b": 0.051, "c": 0.049}, "O": {"a": 0.074, "b": 0.08, "c": 0.074}}}, "structure": {"cell": {"a": 5.547, "b": 4.662, "c": 5.568, "beta": 113.33}, "sites": [["Ni", "2a", 0, 0, 0], ["Te", "2d", 0.5, 0, 0.5], ["O", "4e", 0.1748, 0.1823, 0.3617], ["O", "4e", 0.3518, 0.7187, 0.6706]], "relaxed_in": "r²SCAN+U (U = 2.4 eV on Ni)", "starting_structure": "a calculated one from the Materials Project"}, "ground_state": {"method": "r²SCAN+U", "program": "dft", "energy_above_hull_meV_per_atom": 0, "magnetic_order": "antiferromagnetic"}, "notes_on_the_results": {"notes": ["The zone's boundary is listed only where a wave doubles the cell. The softest mode there has 81% of its kinetic energy on Te and 19% on O, and moves the atoms mostly along c. Te moves furthest.", "The forces are those of its calculated antiferromagnetic order at 0 K."]}, "run_times": {"this_property": ["r²SCAN+U single point, 92 runs (spin-polarised): from 18 s (24 atoms, 96 k-points) to 53 s (48 atoms, 48 k-points) on 16 vCPUs (AMD EPYC), summing to 59 min.", "PBEsol+U single point, 2 runs (24 atoms, spin-polarised): 18 s (32 k-points) and 35 s (150 k-points) on 4 vCPUs.", "PBEsol+U relaxation (24 atoms, 32 k-points, spin-polarised, 6 steps): 17 s on 4 vCPUs (AMD EPYC 9R45).", "PBEsol+U single point with band energies (24 atoms, 150 k-points, bands at 64 k-points, spin-polarised): 4 s on one H100 GPU.", "PBEsol+U single point with band energies (24 atoms, 150 k-points, bands at 5 k-points, spin-polarised): 63 s on 4 vCPUs (Intel Xeon Platinum 8488C).", "PBEsol+U DFPT permittivity and Born charges with their ground state (24 atoms, 105 k-points, 192-point k-mesh for the field's response in a reduced basis, spin-polarised): 8.4 min on 16 vCPUs (AMD EPYC).", "phonopy, phonon spectrum and thermal properties from given force constants (12 atoms): 4 s on 4 vCPUs (AMD EPYC).", "phonopy, phonon density of states from given force constants (12 atoms): 2 s on 4 vCPUs (AMD EPYC).", "phonopy, phonon dispersion from given force constants (12 atoms): 2 s on 4 vCPUs (AMD EPYC).", "Together these used 18 vCPU-hours and 4 s of an H100."]}}